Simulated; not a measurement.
{"formula": "Sc3Pd2Zn4", "space_group": "C2/m", "property": "optical response and colour of a metal", "method": {"name": "r²SCAN", "program": "dft", "known_error": "In our tests on 21 metals, its reflectance near 633 nm missed the measured one by 4 percentage points in the median, but by 19 to 28 in copper, TiN and AuAl₂, and in an earlier test by 38 in VN."}, "notes": ["The spectrum is that of independent particles, without local fields or spin–orbit coupling. The free electrons' damping isn't calculated, but taken as 0.1 eV. The transitions between bands are smeared by 0.1 eV, and their lifetimes, which would smooth peaks and dips, are left out.", "A reflectance is a flat surface's at normal incidence, and the colour is that of its mirror reflection in daylight. They and ε are means over polarisations. The film is free-standing and has that mean ε, and the sunlight is AM1.5G. The sphere is far smaller than the wavelength, and a value for a range is a mean over photon energy.", "The lowest plasmon is taken as the first energy at which ε₁ rises through zero with an ε₂ under 2, or under 5 if that zero is sharp. The strongest peak of energy loss can lie far higher. Over 8 eV ε₁ often grazes zero, so the plasmon can be many eV wide, and another zero could have counted. Its energy hasn't been tested against measurement."], "values": {"unscreened_plasma_energy_of_free_electrons_eV": 2.84, "least_unscreened_plasma_energy_over_polarisations_eV": 2.34, "polarisation_of_plasmon_and_onset": "in the direction in which the crystal conducts best", "lowest_plasmon_eV": 12.52, "interband_onset_eV": null, "reflectance_percent": {"450 nm": 48, "550 nm": 52, "633 nm": 51, "650 nm": 52}, "permittivity_at_633_nm": {"ε1": -0.04, "ε2": 15}, "interband_ε2": {"0.5 eV": 55, "0.75 eV": 36, "1 eV": 36, "1.25 eV": 29, "1.5 eV": 24, "2 eV": 15, "3 eV": 9.8, "5 eV": 9.1}, "plasmonic_quality_−ε1/ε2_at_633_nm": 0.0, "colour_CIELAB": {"L*": 77, "a*": -3, "b*": 3, "C*": 5}, "sunlight_absorbed_by_an_opaque_piece_percent": 44, "daylight_through_a_10_nm_film_percent": 27, "width_of_hyperbolic_range_eV": 0.0, "absorption_of_a_small_sphere_in_water_um2_per_um3": {"400 to 700 nm": 19, "700 to 1350 nm": 5.6}, "mean_interband_ε2_from_800_to_2500_nm": 34}, "structure": {"cell": {"a": 8.227, "b": 4.634, "c": 8.124, "beta": 97.99}, "sites": [["Sc", "2a", 0, 0, 0], ["Sc", "4i", 0.3736, 0, 0.2809], ["Pd", "4i", 0.282, 0, 0.6129], ["Zn", "4i", 0.0557, 0, 0.3623], ["Zn", "4i", 0.3193, 0, 0.9279]], "relaxed_in": "r²SCAN", "starting_structure": "a calculated one from the Alexandria database"}, "ground_state": {"method": "r²SCAN", "program": "dft", "energy_above_hull_meV_per_atom": 85, "magnetic_order": "none"}, "notes_on_the_results": {"notes": ["The free electrons' plasma energy is 2.84 eV (3.4 nearly perpendicular to the bc plane, 2.7 along b and 2.3 at 3° from c). The plasmon is given for light polarised in the direction in which the crystal conducts best. That polarisation's ε₁ first rises through zero at 1.86 eV, but with an ε₂ of 18 that is too damped to count as a plasmon. The lowest zero that is sharp, or has little loss, is the plasmon at 12.52 eV.", "For light polarised in the direction in which the crystal conducts best, the ε₂ of the transitions between bands is already over 1 at 0.3 eV, the lowest energy that is looked at, so no onset is given. A clear window, in which it stays under 1 just above the plasmon, is looked for only where the plasmon lies under 5 eV.", "At 633 nm, by axis, ε is −5.1 + 13i at 23° from c, 1.7 + 17i at 15° from a and 3.2 + 16i along b. Depending on the polarisation, the reflectance runs from 47 to 56%, a contrast of 9 points.", "The absorption of a small sphere of it in water has no strong, clear peak between 0.5 and 5 eV, but rises to 57 μm² per μm³ by 5 eV. The sphere's plasmon needs ε₁ near −3.5 and a small ε₂.", "From 0.66 eV to 1.49 eV, ε₁ is negative for one polarisation and positive for another, and that is the widest of several such stretches. But to count as hyperbolic it has to be larger in size than ε₂ in both, and no such range is 0.05 eV wide. Within that stretch it comes nearest at 0.86 eV, where ε is −10 + 33i along a and 12 + 38i perpendicular to the ab plane."]}, "run_times": {"this_property": ["r²SCAN single point with independent-particle optics (9 atoms, 384 k-points, 192-point k-mesh for the optics, 130 bands, k·p interpolation between the k-points): 2.3 min on 4 vCPUs (AMD EPYC)."]}}